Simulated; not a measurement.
{"formula": "NbIrSn", "space_group": "F-43m", "property": "Pockels effect", "method": {"name": "r²SCAN perturbation theory for χ⁽²⁾, the Raman tensors, the Born charges and the vibrations at Γ, in a clamped cell at 0 K and at low optical frequency", "program": "The DFT code, with our own scripts for combining those by Veithen, Gonze and Ghosez's formula", "known_error": "In our tests on three crystals whose gaps in r²SCAN are under 1.5 eV, CdSe's r was 0.9 times the measured one, GaAs's 1.4 times, and CuCl's had the wrong sign."}, "notes": ["r is in Voigt's notation, with x, y and z along a, b and c. Symmetry gives the entries that aren't listed, and all change sign in the inverted crystal.", "Each largest value is over all polarisations of the light and directions of the field. The field's sense, which isn't given, is the one that makes r positive, and its parts' signs follow that.", "A field E changes the refractive index n by −n³rE/2.", "A direction in square brackets is a lattice vector's.", "The values leave out spin–orbit coupling.", "The remaining notes are on the crystal's structure and ground state.", "In an intermetallic compound, boride, carbide or silicide of a transition metal, the gap in r²SCAN can be too wide as well as too narrow."], "values": {"largest_r_pm_per_V": 2.79, "largest_n3r_pm_per_V": 243, "largest_n3r_over_the_permittivity_along_the_field_pm_per_V": 8.15, "of_the_largest_r": {"light_polarised": "along [111]", "field": "along [111]", "electrons_part_pm_per_V": 1.72, "ions_part_pm_per_V": 1.07, "clamped_permittivity_along_the_field": 29.8, "vibrations_that_give_most": [{"frequency_cm-1": 194, "part_pm_per_V": 0.9, "kinetic_energy": "50% on Ir, 38% on Nb and 12% on Sn"}, {"frequency_cm-1": 189, "part_pm_per_V": 0.17, "kinetic_energy": "58% on Sn and 39% on Nb"}]}, "r_pm_per_V": {"r41": -2.42}, "electrons_parts_pm_per_V": {"r41": -1.49}, "ions_parts_pm_per_V": {"r41": -0.93}, "refractive_index": 4.431}, "structure": {"cell": {"a": 6.202}, "sites": [["Nb", "4a", 0, 0, 0], ["Ir", "4c", 0.25, 0.25, 0.25], ["Sn", "4b", 0.5, 0.5, 0.5]], "relaxed_in": "r²SCAN", "starting_structure": "a calculated one from the Alexandria database"}, "ground_state": {"method": "r²SCAN", "program": "dft", "energy_above_hull_meV_per_atom": 0, "magnetic_order": "none"}, "notes_on_the_results": {"notes": ["The electrons' response keeps r²SCAN's own gap, which is about 0.9 eV on its k-mesh, though a mesh can miss the band edges. The cell is clamped, as above its acoustic resonances, so the part that a piezoelectric strain adds is left out.", "The product n³r is largest for about the same light and field as r.", "The ratio of n³r to the clamped permittivity along the field is largest for about the same light and field as r."]}, "run_times": {"this_property": ["r²SCAN DFPT Raman tensors and χ⁽²⁾ with their ground state (3 atoms, 6×6×6 k-mesh, 11×11×11 k-mesh for the density and further k-points of its own for the field's response): 23 s on 16 vCPUs (AMD EPYC).", "r²SCAN DFPT Γ-point phonons, permittivity and Born charges with their ground state (3 atoms, 7×7×7 k-mesh, further k-points of its own for the field's response): 31 s on 4 vCPUs (AMD EPYC).", "Together these used 8.2 vCPU-minutes."]}}